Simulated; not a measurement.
{"formula": "C2H6NiO6", "space_group": "P2_1/c", "property": "effective masses", "method": {"name": "r²SCAN+U+rVV10 without spin–orbit coupling or phonons, as the bare bands' conductivity masses, averaged over each edge's carriers at 300 K", "program": "The DFT code and BoltzTraP2 26.3.1"}, "notes": ["A carrier's mass is the harmonic mean over directions.", "The distance to the next band is the least at one k-point, among the states within 0.1 eV of the edge.", "The moments are held in their order, which a real crystal may have lost at 300 K. Another order, even of nearly the same energy, can halve or double a heavy mass.", "Values are capped at 50 mₑ. A heavier mass is only rough, and the interpolation's noise can make it far too light.", "These masses can depend strongly on the U, and with the same U two codes differed by a quarter in one of our tests. Real carriers in such a crystal may hop as small polarons, which are left out.", "Coordinates of k are in the reciprocal axes of the conventional cell.", "The remaining notes are on the crystal's structure and ground state.", "In our tests on oxides of divalent Mn or Ni, the gap in r²SCAN with a U was mostly too narrow, by up to 1.8 eV.", "r²SCAN+U+rVV10 can choose the wrong magnetic order, or give one to a crystal that really has none."], "caution": "Some of these results are doubtful; see the notes after them.", "values": {"electron_mass_mₑ": 43, "electron_masses_by_direction_mₑ": {"at 19° from [10−1]": 35, "along b": 39, "at 14° from [101]": "over 50"}, "electron_density_of_states_mass_mₑ": 19, "effective_density_of_conduction_states_at_300_K_per_cm3": 2.1e+21, "conduction_bottom_at": "zone-boundary point k = (0.5, 0.5, 0)", "distance_to_the_next_conduction_band_of_its_spin_eV": 0.0, "hole_mass_mₑ": 30, "hole_masses_by_direction_mₑ": {"along b": 20, "at 11° from c": 27, "at 11° from the normal to the bc plane": "over 50"}, "hole_density_of_states_mass_mₑ": 14, "effective_density_of_valence_states_at_300_K_per_cm3": 1.3e+21, "valence_top_at": "zone-boundary point k = (0.5, 0.5, 0)", "distance_to_the_next_valence_band_of_its_spin_eV": 0.01}, "structure": {"cell": {"a": 8.487, "b": 6.891, "c": 9.249, "beta": 98.14}, "sites": [["Ni", "2a", 0, 0, 0], ["Ni", "2d", 0.5, 0, 0.5], ["H", "4e", 0.032, 0.1596, 0.2698], ["H", "4e", 0.1732, 0.0361, 0.6189], ["H", "4e", 0.2023, 0.1054, 0.2325], ["H", "4e", 0.2607, 0.6108, 0.4444], ["H", "4e", 0.286, 0.1112, 0.982], ["H", "4e", 0.4076, 0.7284, 0.7368], ["C", "4e", 0.174, 0.6082, 0.0683], ["C", "4e", 0.4755, 0.2124, 0.2192], ["O", "4e", 0.063, 0.7227, 0.0868], ["O", "4e", 0.0928, 0.1333, 0.1888], ["O", "4e", 0.2159, 0.0196, 0.922], ["O", "4e", 0.2863, 0.6495, -0.003], ["O", "4e", 0.4075, 0.0996, 0.2972], ["O", "4e", 0.4154, 0.2376, 0.5922]], "relaxed_in": "r²SCAN+U+rVV10 (U = 2.4 eV on Ni)", "starting_structure": "a calculated one from the Materials Project"}, "ground_state": {"method": "r²SCAN+U+rVV10", "program": "dft", "energy_above_hull_meV_per_atom": 80, "magnetic_order": "antiferromagnetic"}, "notes_on_the_results": {"notes": ["Electrons, whose edge lies at the zone-boundary point k = (0.5, 0.5, 0): 35.4 mₑ at 19° from [10−1], 38.7 along b and 63 at 14° from [101], with a harmonic mean of 43.0. Their density-of-states mass, with all bands and valleys, is 19.4 mₑ. At the edge's own wavevector, the next band of its spin lies 0.02 eV higher. Among the states within 0.1 eV of the edge, that vertical distance falls to zero.", "Holes, whose edge lies at the zone-boundary point k = (0.5, 0.5, 0): 20.4 mₑ along b, 26.8 at 11° from c and 78 at 11° from the normal to the bc plane, with a harmonic mean of 30.3. Their density-of-states mass, with all bands and valleys, is 14.0 mₑ. At the edge's own wavevector, the next band of its spin lies 0.06 eV lower. Among the states within 0.1 eV of the edge, that vertical distance falls to about 0.01 eV.", "The remaining notes are on the crystal's structure and ground state.", "In rougher runs, whose k-points may differ, another magnetic order lies only 1.8 meV per Ni above the one that is given, and has a gap in r²SCAN+U+rVV10 that is about 0.3 eV narrower."], "on_the_method": {"known_error": "We have no test on magnets or on bands as narrow as its electrons' and holes', whose masses depend strongly on the functional and the U, and whose real carriers often hop as small polarons."}}, "run_times": {"this_property": ["r²SCAN+U+rVV10 single point with band energies, 5 runs (60 atoms, 80 k-points, spin-polarised): from 48 s (bands at 1 k-point) to 3.0 min (bands at 320 k-points) on 16 vCPUs (AMD EPYC), summing to 9.9 min.", "BoltzTraP2, band interpolation and Boltzmann transport (60 atoms, 26 bands, 293 irreducible k-points): 6 s on 4 vCPUs (AMD EPYC).", "Together these used 2.7 vCPU-hours."]}}